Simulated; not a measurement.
{"formula": "LaHfBi3", "space_group": "Pbcm", "property": "orbital make-up of the electronic states", "method": {"name": "r²SCAN+rVV10, with Löwdin's projections of the states", "program": "our DFT code", "known_error": "In our tests on 61 crystals, our DFT code and VASP agreed within 0.05 eV on a centre and 1 point on a share nine times in ten, but another choice of orbitals often changes a share by 10 to 60% of itself, and typically moves a centre by 0.1 eV, or by 0.3 for an early metal's d and 0.7 for a metal's p."}, "notes": ["Our DFT code projects the states on free atoms' orbitals, made orthogonal by Löwdin's method, and our own script averages over energy, so counts and shares are approximate.", "A shell's centre is the mean energy of the middle 80% of its filled states, over all its element's atoms, and its marks are the means around their 10% and 90% points. Its count includes its share of the bonds, so a formally empty shell has one too.", "Energies are from the Fermi level, and states are counted down to −12 eV, or −17 for La 5d, Hf 5d, Bi 6s and Bi 6p. A shell may have gaps between its marks, so its centre is a mean and needn't be a level. Weight in a distant band can pull a mark far out, and the centre too.", "Densities of states are of both spins, and are converged to about 5%, except beside narrow peaks and in dips. Those at the Fermi level are averaged over about 0.1 eV, so beside a steep edge they take in its tail.", "The rest of the states lies in shells that aren't named, such as most elements' outer s, or in no orbital, as between the atoms. Most metals' empty p shells aren't projected on, so their neighbours' counts and shares take in part of that weight.", "The d shell of La is wide enough to take in part of the neighbours' states, so its weight in the filled states and at the Fermi level can be too high.", "The f shell of La is empty in the free atom, so its count is mixed in from other states, and its weight in the filled states and at the Fermi level depends much on the projection.", "These states are calculated without spin–orbit coupling, which would split Bi 6p and Hf 5d."], "structure": {"cell": {"a": 13.94, "b": 6.648, "c": 6.496}, "sites": [["La", "4d", 0.1842, 0.0114, 0.25], ["Hf", "4c", 0.5886, 0.25, 0], ["Bi", "4c", 0.9971, 0.25, 0], ["Bi", "4d", 0.2652, 0.5198, 0.25], ["Bi", "4d", 0.4223, 0.1154, 0.25]], "relaxed_in": "r²SCAN+rVV10", "starting_structure": "a calculated one from the Alexandria database"}, "values": {"filled_shells": {"La 5d": {"electrons_per_atom": 2.1, "centre_eV": null, "lower_mark_eV": null, "upper_mark_eV": -0.6}, "La 4f": {"electrons_per_atom": 0.2, "centre_eV": -1.48, "lower_mark_eV": -4.5, "upper_mark_eV": -0.2}, "Hf 5d": {"electrons_per_atom": 3.0, "centre_eV": -2.03, "lower_mark_eV": null, "upper_mark_eV": -0.4}, "Bi 6s": {"electrons_per_atom": 1.7, "centre_eV": -10.81, "lower_mark_eV": -11.9, "upper_mark_eV": -8.0}, "Bi 6p": {"electrons_per_atom": 3.4, "centre_eV": -2.42, "lower_mark_eV": -4.4, "upper_mark_eV": -0.9}}, "states_at_the_fermi_level_per_eV_per_atom": 0.4, "mean_states_per_eV_per_atom_in_ranges_from_the_fermi_level": {"−1.5 to 0 eV": 0.65, "−0.3 to 0 eV": 0.45, "0 to 0.3 eV": 0.35, "0 to 1.5 eV": 0.57}, "shares_at_the_fermi_level_percent": {"Bi 6p": 44, "Hf 5d": 28, "La 5d": 17, "La 4f": 4, "Bi 6s": 3, "the rest": 3}, "states_at_the_fermi_level_per_eV_per_atom_of_its_element": {"La 5d": 0.34, "La 4f": 0.079, "Hf 5d": 0.55, "Bi 6s": 0.02, "Bi 6p": 0.29}}, "ground_state": {"method": "r²SCAN+rVV10", "program": "our DFT code", "energy_above_hull_meV_per_atom": 23, "magnetic_order": "none"}, "notes_on_the_results": {"notes": ["Part of La 5d lies far down, among the s bands, which pull its lower mark down to −8.2 eV, and can pull its centre too, which comes out at −2.26 eV, so neither is given as a value.", "Part of Hf 5d lies far down, among the s bands, which pull its lower mark down to −7.1 eV, so that isn't given as a value.", "Within 1.5 eV of the Fermi level the density of states, per eV and atom and averaged over about 0.1 eV, is highest (1.06) at +1.40 eV. Within 1.5 eV of the Fermi level it is lowest (0.32) at +0.45 eV."]}, "run_times": {"this_property": ["Our DFT code, r²SCAN+rVV10 single point with density of states (20 atoms, 108 k-points, 500-point k-mesh for the density of states): 3.0 min on 16 vCPUs (Intel Xeon)."]}}